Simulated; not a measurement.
{"formula": "Pb3Zr2TiO9", "space_group": "Cm", "property": "Raman spectrum", "method": {"name": "harmonic modes at Γ, from force constants, Born charges and Raman tensors by perturbation theory in r²SCAN, with Placzek's formula for a powder's areas at 532 nm and 300 K, off resonance", "program": "The DFT code, with our own scripts for the modes, their symmetries and their areas", "known_error": "In our tests on 40 insulators, half of 110 measured Raman lines were met within 1.4%, and nine in ten within 7%; the line of largest area was the one that is measured strongest in 8 of 10 crystals (whose spectra we took from memory), and no efficiency was set against a measured one."}, "notes": ["Strongest means of largest area. Widths aren't calculated, and a narrow line may stand taller.", "Only a few kinds of bond are examined in naming a mode's motion, so it may also stretch others.", "The vibrations are calculated without spin–orbit coupling, which can shift them with such heavy atoms.", "Stability away from Γ wasn't calculated.", "The remaining notes are on the crystal's structure and ground state.", "In a wide-gap oxide of Ti, V, Nb, Ta, Mo or W, the gap in r²SCAN is typically 0 to 15% below the measured edge of absorption, by our tests.", "With spin–orbit coupling a gap in r²SCAN is usually too narrow, so it needn't be nearer the real one than the gap without."], "structure": {"cell": {"a": 5.765, "b": 17.286, "c": 4.225, "beta": 90.87}, "sites": [["Pb", "2a", 0, 0, 0], ["Pb", "4b", -0.0113, 0.3424, -0.0102], ["Zr", "4b", 0.0229, 0.166, 0.4331], ["Ti", "2a", 0.5265, 0, 0.453], ["O", "2a", 0.5393, 0, 0.8726], ["O", "4b", 0.0571, 0.1599, 0.9064], ["O", "4b", 0.2774, 0.4212, 0.3702], ["O", "4b", 0.3041, 0.2434, 0.3782], ["O", "4b", 0.299, 0.0799, 0.3712]], "relaxed_in": "r²SCAN", "starting_structure": "a calculated one from the Materials Project"}, "values": {"lines_allowed_by_symmetry": 42, "strongest_line_cm-1": 144, "strongest_line_percent_of_area": 12, "strongest_line_efficiency_1e-9_per_cm_per_sr": 240, "total_efficiency_1e-9_per_cm_per_sr": 2000, "lines": [{"frequency_cm-1": 29, "symmetry": "A′", "area_percent_of_strongest": null, "kinetic_energy_and_motion": "Pb 86%"}, {"frequency_cm-1": 39, "symmetry": "A″", "area_percent_of_strongest": null, "kinetic_energy_and_motion": "Pb 93%"}, {"frequency_cm-1": 55, "symmetry": "A′", "area_percent_of_strongest": 24, "kinetic_energy_and_motion": "Pb 85%"}, {"frequency_cm-1": 58, "symmetry": "A″", "area_percent_of_strongest": 42, "kinetic_energy_and_motion": "Pb 79%"}, {"frequency_cm-1": 66, "symmetry": "A′", "area_percent_of_strongest": 20, "kinetic_energy_and_motion": "Pb 78%, O 16%"}, {"frequency_cm-1": 73, "symmetry": "A″", "area_percent_of_strongest": 4, "kinetic_energy_and_motion": "Pb 88%"}, {"frequency_cm-1": 82, "symmetry": "A′", "area_percent_of_strongest": 19, "kinetic_energy_and_motion": "Pb 68%, O 22%"}, {"frequency_cm-1": 83, "symmetry": "A″", "area_percent_of_strongest": 26, "kinetic_energy_and_motion": "Pb 53%, O 32%"}, {"frequency_cm-1": 128, "symmetry": "A′", "area_percent_of_strongest": 7, "kinetic_energy_and_motion": "O 82%"}, {"frequency_cm-1": 130, "symmetry": "A″", "area_percent_of_strongest": 2, "kinetic_energy_and_motion": "O 71%, Zr 27%; turns TiO₅ groups"}, {"frequency_cm-1": 144, "symmetry": "A′", "area_percent_of_strongest": 100, "kinetic_energy_and_motion": "Zr 41%, Pb 35%, O 22%"}, {"frequency_cm-1": 146, "symmetry": "A″", "area_percent_of_strongest": 17, "kinetic_energy_and_motion": "Zr 70%, O 23%"}, {"frequency_cm-1": 174, "symmetry": "A′", "area_percent_of_strongest": 51, "kinetic_energy_and_motion": "O 43%, Ti 28%, Zr 27%; shifts TiO₅ groups"}, {"frequency_cm-1": 194, "symmetry": "A″", "area_percent_of_strongest": 10, "kinetic_energy_and_motion": "O 83%"}, {"frequency_cm-1": 200, "symmetry": "A′", "area_percent_of_strongest": 26, "kinetic_energy_and_motion": "Zr 51%, O 45%"}, {"frequency_cm-1": 215, "symmetry": "A″", "area_percent_of_strongest": 35, "kinetic_energy_and_motion": "O 57%, Zr 37%"}, {"frequency_cm-1": 218, "symmetry": "A″", "area_percent_of_strongest": 16, "kinetic_energy_and_motion": "O 83%, Ti 15%"}, {"frequency_cm-1": 222, "symmetry": "A′", "area_percent_of_strongest": 9, "kinetic_energy_and_motion": "O 69%, Zr 25%"}, {"frequency_cm-1": 230, "symmetry": "A″", "area_percent_of_strongest": 7, "kinetic_energy_and_motion": "O 70%, Zr 25%"}, {"frequency_cm-1": 230, "symmetry": "A′", "area_percent_of_strongest": 45, "kinetic_energy_and_motion": "O 67%, Ti 17%"}, {"frequency_cm-1": 255, "symmetry": "A″", "area_percent_of_strongest": 10, "kinetic_energy_and_motion": "O 97%"}, {"frequency_cm-1": 262, "symmetry": "A′", "area_percent_of_strongest": 29, "kinetic_energy_and_motion": "O 84%"}, {"frequency_cm-1": 268, "symmetry": "A′", "area_percent_of_strongest": 54, "kinetic_energy_and_motion": "O 97%"}, {"frequency_cm-1": 280, "symmetry": "A″", "area_percent_of_strongest": 9, "kinetic_energy_and_motion": "O 79%, Zr 18%"}, {"frequency_cm-1": 284, "symmetry": "A′", "area_percent_of_strongest": 3, "kinetic_energy_and_motion": "O 86%"}, {"frequency_cm-1": 294, "symmetry": "A″", "area_percent_of_strongest": 14, "kinetic_energy_and_motion": "O 80%"}, {"frequency_cm-1": 300, "symmetry": "A″", "area_percent_of_strongest": 12, "kinetic_energy_and_motion": "O 63%, Zr 34%"}, {"frequency_cm-1": 301, "symmetry": "A′", "area_percent_of_strongest": 5, "kinetic_energy_and_motion": "O 57%, Zr 38%"}, {"frequency_cm-1": 337, "symmetry": "A″", "area_percent_of_strongest": 18, "kinetic_energy_and_motion": "O 61%, Ti 33%"}, {"frequency_cm-1": 342, "symmetry": "A′", "area_percent_of_strongest": 10, "kinetic_energy_and_motion": "O 55%, Ti 41%; bends TiO₅ groups"}, {"frequency_cm-1": 369, "symmetry": "A′", "area_percent_of_strongest": 19, "kinetic_energy_and_motion": "Ti 51%, O 42%; bends TiO₅ groups"}, {"frequency_cm-1": 417, "symmetry": "A″", "area_percent_of_strongest": 3, "kinetic_energy_and_motion": "O 85%"}, {"frequency_cm-1": 440, "symmetry": "A′", "area_percent_of_strongest": 4, "kinetic_energy_and_motion": "O 96%; bends TiO₅ groups"}, {"frequency_cm-1": 491, "symmetry": "A″", "area_percent_of_strongest": 10, "kinetic_energy_and_motion": "O 92%; stretches Zr–O"}, {"frequency_cm-1": 494, "symmetry": "A′", "area_percent_of_strongest": 12, "kinetic_energy_and_motion": "O 97%; stretches Zr–O"}, {"frequency_cm-1": 502, "symmetry": "A″", "area_percent_of_strongest": 28, "kinetic_energy_and_motion": "O 97%; stretches Zr–O"}, {"frequency_cm-1": 528, "symmetry": "A″", "area_percent_of_strongest": 21, "kinetic_energy_and_motion": "O 94%; stretches Zr–O"}, {"frequency_cm-1": 529, "symmetry": "A′", "area_percent_of_strongest": 34, "kinetic_energy_and_motion": "O 95%; stretches Zr–O"}, {"frequency_cm-1": 570, "symmetry": "A′", "area_percent_of_strongest": 15, "kinetic_energy_and_motion": "O 96%; stretches Zr–O"}, {"frequency_cm-1": 643, "symmetry": "A′", "area_percent_of_strongest": 39, "kinetic_energy_and_motion": "O 83%, Ti 17%; stretches Ti–O antisymmetrically"}, {"frequency_cm-1": 730, "symmetry": "A′", "area_percent_of_strongest": 40, "kinetic_energy_and_motion": "O 97%; stretches Ti–O symmetrically"}, {"frequency_cm-1": 770, "symmetry": "A″", "area_percent_of_strongest": 2, "kinetic_energy_and_motion": "O 95%; stretches Zr–O"}], "optical_modes_by_where_symmetry_allows_them": {"Raman and infrared": "22A′ + 20A″"}, "mean_electronic_permittivity": 5.71}, "ground_state": {"method": "r²SCAN", "program": "dft", "energy_above_hull_meV_per_atom": 27, "magnetic_order": "none"}, "notes_on_the_results": {"notes": ["Its lines under 50 cm⁻¹ aren't counted among the strongest, in the shares or in the efficiencies. They lie close to the laser's own line, and their areas go nearly as the inverse square of an unsure frequency. As calculated, and in percent of the strongest line above 50 cm⁻¹, those areas are 157 at 29 and 2 at 39 cm⁻¹.", "In the vibration at 144 cm⁻¹, with the largest move of an atom taken as 0.1 Å, the first-order changes of length include −0.01 to +0.02 Å for Zr–O (2.01 to 2.24 Å long, and changing most at 2.20) and −0.03 to +0.12 Å for Pb–O (2.38 to 2.81 Å long, and changing most at 2.47).", "For the three strongest lines above 50 cm⁻¹, the sites with at least 15% of the kinetic energy are: Zr (41%) and Pb2 (30%) in the A′ line at 144 cm⁻¹; O2 (30%), O5 (21%), O1 (21%) and O3 (20%) in the A′ line at 268 cm⁻¹; Ti (28%) and Zr (27%) in the A′ line at 174 cm⁻¹. An element's sites are numbered in the structure's order.", "Polar modes are given at their transverse frequencies, with only the Raman area that is scattered within about 15 cm⁻¹ of those. Their longitudinal and oblique waves scatter at other frequencies, up to 777 cm⁻¹, and are left out of the lines, the total and the shares."]}, "run_times": {"this_property": ["r²SCAN DFPT Γ-point phonons, permittivity and Born charges with their ground state (15 atoms, 48 k-points, further k-points of its own for the field's response): 49 s on 16 vCPUs (AMD EPYC).", "r²SCAN DFPT Γ-point phonons with their ground state (15 atoms, 200 k-points): 2.0 min on 16 vCPUs (AMD EPYC).", "r²SCAN DFPT Raman tensors and χ⁽²⁾ with their ground state (15 atoms, 36 k-points, 80-point k-mesh for the density and further k-points of its own for the field's response): 2.4 min on 16 vCPUs (AMD EPYC).", "Together these used 83 vCPU-minutes."]}}